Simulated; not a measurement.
{"formula": "LiAl3", "space_group": "Pm-3m", "property": "relaxed structure and ground state", "method": {"name": "LDA", "program": "dft", "in_general": "The crystal is relaxed with density functional theory in a plane-wave PAW code, using LDA, the local density approximation, with spin. DFT starts from a learned potential's guess (PET-MAD or PET-OMat) where that lies near the starting structure, and from the starting structure too where the guess goes far. A few collinear magnetic orders are tried wherever a moment survives, and the relaxation keeps the starting symmetry unless such an order lowers it. All this is at 0 K, for perfectly ordered crystals, without zero-point energy, spin–orbit coupling, a Hubbard U or long-range dispersion forces.", "caveats": ["Its PAW files were made for PBE, and in tests two programs' LDA formation energies typically differed by 0.01 eV per atom, and by 0.02 in oxides."]}, "values": {"volume_Å3_per_atom": 15.57, "density_g_per_cm3": 2.34, "formation_energy_eV_per_atom": -0.11, "band_gap_eV": 0.0, "magnetic_order": "none"}, "structure": {"cell": {"a": 3.964}, "sites": [["Li", "1a", 0, 0, 0], ["Al", "3c", 0, 0.5, 0.5]], "relaxed_in": "LDA", "starting_structure": "a calculated one from the Materials Project", "before_relaxation": {"space_group": "Pm-3m", "cell": {"a": 3.996}, "sites": [["Li", "1a", 0, 0, 0], ["Al", "3c", 0, 0.5, 0.5]]}}, "notes_on_the_results": {"notes": ["Relaxed LiAl₃: space group Pm-3m, 4 atoms in the primitive cell, 15.57 Å³ per atom, 2.34 g/cm³", "Neighbours: Li has 12 Al at 2.80 Å [cuboctahedron]. Al has 4 Li at 2.80 Å and 8 Al at 2.80 Å [cuboctahedron]. The shortest Li–Li distance is 3.96 Å.", "Formation energy: −0.110 eV per atom, from bcc Li (space group Im-3m) and fcc Al (space group Fm-3m).", "Magnetism: no moments survive from a start with parallel spins.", "Band gap (LDA): none, so it is a metal. The density of states at the Fermi level, averaged over about 0.1 eV, is 0.32 per eV per atom."]}, "run_times": {"this_calculation": ["LDA single point, 3 runs (4 atoms): from 4 s (128 k-points, spin-polarised) to 4 s (500 k-points, light settings) on 4 vCPUs (AMD EPYC), summing to 12 s.", "LDA relaxation, 2 runs (4 atoms): 4 s (686 k-points, 5 steps) and 6 s (3,456 k-points, 4 steps) on 4 vCPUs (AMD EPYC).", "LDA single point with band energies (4 atoms, 686 k-points, bands at 140 k-points): 5 s on 4 vCPUs (AMD EPYC).", "Together these used 1.8 vCPU-minutes."]}}